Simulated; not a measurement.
{"formula": "OsO2", "space_group": "P4_2/mnm", "property": "relaxed structure and formation energy", "method": {"name": "r²SCAN", "program": "our DFT code", "known_error": "On oxides and halides in our tests, it missed measured formation enthalpies by 0.07 eV per atom and volumes by 1% on average. Its competing phases and elements may have used any of our builds. Put on one zero, their energies agreed within 0.13 meV per atom in nine of ten, but about one magnetic run in fifty ended in another state."}, "notes": ["A learned potential took the relaxation's first steps, and DFT finished it. No distortion of lower symmetry was looked for, except any that an order of spins or orbitals brings, so the crystal may be unstable against one.", "The values with spin–orbit coupling rest on a further run, with no atom moved. All the others leave it out. In our tests on six compounds, our DFT code and VASP differed by 0.01 eV per atom on average in the coupling's effect on the formation energy.", "The hull is built from a list of measured and predicted phases of these elements, in the same method. Most of those were relaxed by a learned potential and then loosely by DFT, which in a few left the potential's cell as it was.", "In our tests the cohesive energies of 22 transition metals missed by 0.4 eV per atom on average, and a compound carries its elements' errors in proportion.", "The states at the Fermi level are averaged over about 0.1 eV.", "The formation energy is relative to hcp Os and O₂ molecules."], "values": {"formation_energy_eV_per_atom": -1.048, "energy_above_hull_meV_per_atom": 0, "cohesive_energy_eV_per_atom": 5.65, "band_gap_eV": 0.0, "states_at_fermi_level_per_eV_per_atom": 0.35, "unenhanced_sommerfeld_coefficient_mJ_per_K2_per_mol_of_atoms": 0.83, "density_g_per_cm3": 11.59, "volume_Å3_per_atom": 10.62, "magnetic_order": "none", "list_of_orders": [{"order": "spins opposed in all of the Os–Os pairs at 3.54 Å (0.4 μB on Os)", "energy_meV_per_magnetic_atom": -0.1}, {"order": "no moments", "energy_meV_per_magnetic_atom": 0}], "formation_energy_with_spin_orbit_eV_per_atom": -1.076, "band_gap_with_spin_orbit_eV": 0.0, "states_at_fermi_level_with_spin_orbit_per_eV_per_atom": 0.32, "dimensions_of_bonding": 3, "is_polar": false, "nearest_neighbours_Å": {"Os–O": 1.95}, "neighbours": {"Os": "6 O (2 at 1.95 and 4 at 2.00 Å) [OsO₆ octahedron, angles 74 to 106°]", "O": "3 Os (1 at 1.95 and 2 at 2.00 Å)"}, "shortest_distances_of_other_pairs_Å": {"Os–Os": 3.19}, "lowest_mixture_of_other_formulas": [{"formula": "Os2O5", "space_group": "C2/c", "share_of_atoms": 0.933, "formation_energy_eV_per_atom": -1.088, "structure_is_from": "OQMD"}, {"formula": "Os", "share_of_atoms": 0.067}], "energy_above_that_mixture_meV_per_atom": -33}, "measured": ["Measured at an unlisted temperature: a = 4.500 Å and c = 3.184 Å (Baur and Khan, Acta Crystallographica B, 1971; COD 9007542). The relaxed volume is 1.2% smaller. In the measured cell, the relaxed fractional coordinates put every atom within 0.01 Å of its measured place.", "The measured enthalpy of formation is −1.022 eV per atom, fitted together with the entropy, at 298 K, from Gibbs energies and heat capacities, taken here to be of the form with space group P4_2/mnm (Jacob et al., Journal of the American Ceramic Society, 2000).", "Measurements find no magnetic order, by magnetisation measurements, on a single crystal (Zhao et al., arXiv:2603.07008, 2026).", "The measured standard entropy is 16.6 J/(K·mol of atoms), fitted together with the enthalpy of formation, at 298 K, from Gibbs energies and heat capacities (Jacob et al., Journal of the American Ceramic Society, 2000).", "The measured highest Raman-active phonon that isn't an LO mode is 725 cm⁻¹, by Raman spectroscopy, on a single crystal (Zhao et al., arXiv:2603.07008, 2026).", "The measured Sommerfeld coefficient is about 6.1 mJ/K² per mole of formula units, from the heat capacity (Brühwiler et al., arXiv:cond-mat/0602579, 2006).", "A measured enthalpy of formation is usually for about 298 K, and from the elements in their standard states. It includes zero-point motion and the heat that the compound and its elements take up from 0 K, which a calculated formation energy leaves out.", "Measured: Sommerfeld coefficient 2.03 mJ/(K² mol of atoms) (roughly, from the heat capacity).", "Measured: cohesive energy 5.47 eV per atom (heats of formation).", "Measured: density 11.37 g/cm³ (single crystal).", "Measured: density 11.37 g/cm³ (294.55 K, brown form).", "Measured: formation enthalpy -70.4 kcal/mol (298 K).", "Measured: formation enthalpy -295.8 kJ/mol (298.15 K, solid-electrolyte emf with DSC heat capacity).", "Measured: volume 10.75 Å³/atom (diffraction)."], "structure": {"cell": {"a": 4.466, "c": 3.193}, "sites": [["Os", "2a", 0, 0, 0], ["O", "4f", 0.3081, 0.3081, 0]], "relaxed_in": "r²SCAN", "before_relaxation": {"source": "a measured one from the Crystallography Open Database", "space_group": "P4_2/mnm", "cell": {"a": 4.5, "c": 3.184}, "sites": [["Os", "2a", 0, 0, 0], ["O", "4f", 0.3081, 0.3081, 0]]}}, "notes_on_the_results": {"notes": ["Through its 6 O, Os shares edges with 2 Os, and corners with 8 Os (Os–O–Os 127°).", "Another structure of this formula, one built by analogy with a form of HfO₂, in space group P2_1/c, lies 10 meV per atom above the crystal.", "The relaxed crystal is itself among the listed phases, one from the Materials Project, and the Materials Project or the COD lists a sample in its space group.", "This is the lowest state found from eight collinear starts. The list's distances and energies, per Os, are from rougher runs with fewer k-points, on the structure relaxed from parallel spins. With the two compared states relaxed and with the full k-points, none of them keeps its moments."]}, "run_times": {"relaxation_and_ground_state": ["Our DFT code, r²SCAN single point, 13 runs: from 3 s (6 atoms, 300 k-points, light settings) to 12 s (12 atoms, 192 k-points, spin-polarised, light settings) on 4 vCPUs (AMD EPYC), summing to 75 s.", "Our DFT code, r²SCAN single point (12 atoms, 192 k-points, spin-polarised, light settings): 7 s on 16 vCPUs (AMD EPYC).", "Our DFT code, r²SCAN relaxation (6 atoms, 588 k-points, 6 steps): 9 s on 4 vCPUs (AMD EPYC).", "Our DFT code, r²SCAN relaxation, 2 runs (6 atoms, 588 k-points, spin-polarised, 2 steps): 4 to 7 s each on 16 vCPUs (AMD EPYC).", "Our DFT code, r²SCAN single point with band energies (6 atoms, 686 k-points, bands at 312 k-points): 16 s on 4 vCPUs (Intel Xeon Platinum 8259CL).", "Our DFT code, r²SCAN single point with density of states (6 atoms, 441 k-points, 3,528-point k-mesh for the density of states): 5 s on 4 vCPUs (AMD EPYC 9R45).", "Our DFT code, r²SCAN+SOC single point with density of states (6 atoms, 441 k-points, 3,528-point k-mesh for the density of states): 24 s on 4 vCPUs (Intel Xeon 6975P-C).", "Together these used 13 vCPU-minutes."]}}